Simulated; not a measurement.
{"formula": "VN", "space_group": "Fm-3m", "property": "sound speeds, the Debye temperature, and rough estimates of the thermal conductivity", "method": {"name": "Christoffel's equation for sound, starting from the crystal as relaxed in LDA", "program": "dft", "run_in": "LDA", "by_quantity": ["Debye temperature, longitudinal speed of sound, transverse speed of sound: LDA, from the elastic constants"], "in_general": "The elastic constants, from strained cells in the ground state's own method, give the speeds and the Debye temperature. Cahill's model gives the conductivity of a glass, and Slack's formula a rough one for the crystal, with no scattering calculated and the anharmonicity guessed from Poisson's ratio. In our test on 51 measured crystals, with r²SCAN's elastic constants, Slack's was typically off by a factor of 2.6, either way. The ground state's own program gives the stresses. Our own scripts fit the elastic constants to them, and apply the published formulas."}, "structure": {"cell": {"a": 4.042}, "sites": [["V", "4a", 0, 0, 0], ["N", "4b", 0.5, 0.5, 0.5]], "relaxed_in": "LDA", "starting_structure": "a measured one from the Crystallography Open Database"}, "values": {"longitudinal_sound_speed_of_a_polycrystal_in_km/s": 9.66, "shear_sound_speed_of_a_polycrystal_in_km/s": 5.26, "Debye_mean_of_the_sound_speeds_in_km/s": 5.8, "highest_sound_speed_in_any_direction_in_km/s": 10.6, "lowest_sound_speed_in_any_direction_in_km/s": 4.56, "acoustic_impedance_of_a_polycrystal_in_MRayl": 63.1, "Debye_temperature_from_the_elastic_constants_in_K": 855, "least_lattice_thermal_conductivity_at_300_K_by_Cahill's_model_in_W/(m_K)": 1.74, "lattice_thermal_conductivity_at_300_K_by_Slack's_formula_in_W/(m_K)": null}, "notes_on_the_results": {"notes": ["Sound, from the elastic constants by the DFT code's LDA: in a polycrystal 9.66 km/s lengthwise and 5.26 in shear, from a bulk modulus of 369 GPa, a shear modulus of 181 GPa and a density of 6.53 g/cm³. Its acoustic impedance is 63.1 MRayl.", "The three waves' speeds in km/s are 10.60, 4.56 and 4.56 along a. Over all directions they range from 4.56 to 10.60.", "Debye temperature: 855 K, from a mean speed of 5.80 km/s, which is over the single crystal's directions and weights the slowest waves most.", "Cahill's model gives 1.74 W/(m K) at 300 K for the conductivity that its lattice would have as a glass, which is roughly the least that it could have.", "In LDA it is a metal, whose electrons carry and scatter heat, so Slack's estimate is left out."]}, "run_times": {"this_calculation": ["LDA relaxation in a fixed cell for the elastic constants, 2 runs (2 atoms, 28×28×28 k-mesh, 1 step): 12 to 22 s each on 16 vCPUs (Intel Xeon)."]}}